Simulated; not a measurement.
{"formula": "LaCo2Cu", "space_group": "R-3m", "property": "relaxed structure and formation energy", "method": {"name": "r²SCAN", "program": "dft", "known_error": "On magnetic metals in our tests, it missed measured formation enthalpies by 0.08 eV per atom and volumes by 2% on average. Its competing phases and elements may have used any of our builds. Put on one zero, their energies agreed within 0.13 meV per atom in nine of ten, but about one magnetic run in fifty ended in another state."}, "notes": ["A learned potential took the relaxation's first steps, and DFT finished it. No distortion of lower symmetry was looked for, except any that an order of spins or orbitals brings, so the crystal may be unstable against one.", "The hull is built from a list of measured and predicted phases of these elements, in the same method. Most of those were relaxed by a learned potential and then loosely by DFT, which in a few left the potential's cell as it was.", "In our tests the cohesive energies of 22 transition metals missed by 0.4 eV per atom on average, and a compound carries its elements' errors in proportion.", "The states at the Fermi level are averaged over about 0.1 eV.", "The formation energy is relative to double hcp La, ferromagnetic fcc Co (lower in r²SCAN than its usual form) and fcc Cu.", "Our list of phases has no other structure of this formula, so none was compared.", "r²SCAN puts the magnetic metals Cr, Fe and Co too low in energy beside many of their compounds, so one that has been made can seem unstable, most of all where that element is among its competing phases. In our tests, the formation energies of CoSb, Co₂P, Zr₂Co, HfCo₂, FeGe, FeSi and Cr₃Si lay about 0.1 to 0.2 eV per atom above measured ones, but those of Pt's alloys with Cr or Fe (CrPt₃, FePt, FePt₃ and Fe₃Pt) lay about as far below.", "r²SCAN can give a metal moments that are too large, or that the real one lacks, and can choose the wrong order."], "values": {"formation_energy_eV_per_atom": 0.03, "energy_above_hull_meV_per_atom": 121, "cohesive_energy_eV_per_atom": 4.29, "band_gap_eV": 0.0, "states_at_fermi_level_per_eV_per_atom": 0.75, "unenhanced_sommerfeld_coefficient_mJ_per_K2_per_mol_of_atoms": 1.77, "density_g_per_cm3": 7.27, "volume_Å3_per_atom": 18.29, "magnetic_order": "antiferromagnetic", "kind_of_order_is_decided_in_this_method": true, "net_moment_μB_per_formula_unit": 0.0, "dimensions_of_bonding": 3, "is_polar": false, "nearest_neighbours_Å": {"Co–Cu": 2.4, "La–Co": 2.67}, "neighbours": {"La": "8 Co (2 at 2.67 and 6 at 3.29 Å, the nearest two 180° apart) and 6 Cu at 3.43 Å", "Co": "3 Cu at 2.40 Å, 3 Co at 2.43 Å and 4 La (1 at 2.67 and 3 at 3.29 Å)", "Cu": "6 Co at 2.40 Å and 6 La at 3.43 Å [distorted icosahedron]"}, "lowest_mixture_of_other_formulas": [{"formula": "LaCo3", "space_group": "R-3m", "share_of_atoms": 0.45, "formation_energy_eV_per_atom": -0.036, "structure_is_from": "Alexandria"}, {"formula": "LaCu2", "space_group": "P6/mmm", "share_of_atoms": 0.375, "formation_energy_eV_per_atom": -0.195, "structure_is_from": "the Materials Project"}, {"formula": "LaCo13", "space_group": "Fm-3c", "share_of_atoms": 0.175, "formation_energy_eV_per_atom": -0.012, "structure_is_from": "the Materials Project"}], "energy_above_that_mixture_meV_per_atom": 121}, "structure": {"cell": {"a": 4.144, "c": 14.759}, "sites": [["La", "3a", 0, 0, 0], ["Co", "6c", 0, 0, 0.1808], ["Cu", "3b", 0, 0, 0.5]], "relaxed_in": "r²SCAN", "before_relaxation": {"source": "a calculated one from the Alexandria database", "space_group": "R-3m", "cell": {"a": 4.192, "c": 14.289}, "sites": [["La", "3a", 0, 0, 0], ["Co", "6c", 0, 0, 0.1805], ["Cu", "3b", 0, 0, 0.5]]}}, "run_times": {"relaxation_and_ground_state": ["The learned potential PET-OMat, first guess at the structure, which DFT may not use (4 atoms): 8 s on 4 vCPUs (AMD EPYC).", "r²SCAN single point, 9 runs: from 5 s (4 atoms, 196 k-points, spin-polarised) to 32 s (8 atoms, 392 k-points, spin-polarised, light settings) on 4 vCPUs, summing to 2.2 min.", "r²SCAN single point, 6 runs (spin-polarised): from 11 s (8 atoms, 350 k-points, light settings) to 44 s (8 atoms, 2,000 k-points) on 16 vCPUs, summing to 2.0 min.", "r²SCAN relaxation, 5 runs (spin-polarised): from 7 s (8 atoms, 338 k-points, 6 steps) to 52 s (4 atoms, 4,000 k-points, 5 steps) on 16 vCPUs, summing to 2.2 min.", "r²SCAN single point with band energies (8 atoms, 2,000 k-points, bands at 180 k-points, spin-polarised): 39 s on 16 vCPUs (Intel Xeon).", "Together these used 87 vCPU-minutes."]}}